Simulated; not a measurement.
{"formula": "Ba2ZrO4", "space_group": "I4/mmm", "property": "band gap's change with temperature", "method": {"name": "the non-adiabatic theory of Allen, Heine and Cardona, with r²SCAN's electrons and harmonic phonons from displaced atoms in a supercell, and a learned potential's thermal expansion", "program": "VASP 6.6.1, with our DFT code for the Born charges, the electronic permittivity and the expansion's effect on the gap; UPET 0.3.1 for the learned potentials; phonopy 4.13.0 to test the phonons; and our own scripts for the force constants, the longest polar waves, Fröhlich's estimate and the expansion", "known_error": "In our tests on tetrahedral group IV, III–V and II–VI semiconductors, 12 slopes near 300 K were typically 12% off measurement, mostly too gentle, and 15 zero-point shifts 40% off (most against the values in Miglio et al., arXiv:2011.12765), mostly too large in size, but other crystals may err far more: in LiH the method missed nearly all of the gap's measured fall from 0 to 300 K."}, "notes": ["Each shift, and each change of the cell, is from the static crystal, whose atoms are at rest. A band edge's shift is positive upward in energy. The edges' wave vectors are the ground state's, and a real or warm crystal may order its valleys otherwise. Excitons, spin–orbit coupling and the phonons' anharmonicity are left out.", "The thermal expansion is by the quasi-harmonic approximation to first order, in the learned potential PET-OMAD, on a structure that the potential relaxed and DFT didn't. Its strains are put on the cell that is given, and DFT gives their effect on the gap.", "Such potentials' expansions are typically 10 to 20% off measurement, and sometimes far more, and they often err on which axis expands more.", "The phonons were calculated in one supercell, of 112 atoms and with one wave vector for its electrons, and interpolated to a mesh of 18×18×18, with a correction for longer polar waves.", "A broadening of the levels by 20 meV leaves the polar phonons' part of the slope unsure by about 20%, and usually too steep.", "Fröhlich's binding, αħω, is what the field of the polar phonons alone would give a carrier at its band edge, and is only for comparison. Its mass is the square of the mean of √m over directions and over the edge's bands, a polar phonon's energy from the edge.", "A band edge's k is in the reciprocal vectors of the cell that is given.", "The gap at 300 K is the ground state's gap plus the shift, so it has that gap's error.", "The remaining notes are on the crystal's structure and ground state.", "The gap in r²SCAN is typically 20 to 30% too narrow, by our tests."], "caution": "Some of these results are doubtful; see the notes after them.", "structure": {"cell": {"a": 4.196, "c": 13.474}, "sites": [["Ba", "4e", 0, 0, 0.3527], ["Zr", "2a", 0, 0, 0], ["O", "4c", 0, 0.5, 0], ["O", "4e", 0, 0, 0.1572]], "relaxed_in": "r²SCAN", "starting_structure": "a calculated one from the Materials Project"}, "values": {"slope_at_300_K_meV_per_K": -0.39, "zero_point_shift_meV": -431, "shift_at_300_K_meV": -483, "change_from_0_to_300_K_meV": -52, "band_gap_at_300_K_in_r²SCAN_eV": 3.13, "by_vibrations_at_a_fixed_lattice": {"slope_at_300_K_meV_per_K": -0.4, "zero_point_shift_meV": -433, "shift_at_300_K_meV": -488}, "by_thermal_expansion": {"slope_at_300_K_meV_per_K": 0.02, "zero_point_shift_meV": 1, "shift_at_300_K_meV": 4}, "valence_edge_at_a_fixed_lattice": {"at": "a point near k = (0.29, 0, 0)", "slope_at_300_K_meV_per_K": 0.35, "zero_point_shift_meV": 286, "shift_at_300_K_meV": 337}, "conduction_edge_at_a_fixed_lattice": {"at": "Γ", "slope_at_300_K_meV_per_K": -0.05, "zero_point_shift_meV": -146, "shift_at_300_K_meV": -151}, "frohlich_coupling": {"hole": 4.6, "electron": 2.8}, "frohlich_binding_meV": {"hole": 269, "electron": 167}, "frohlich_mass_m_e": {"hole": 1.9, "electron": 0.75}, "mean_electronic_permittivity": 4.2, "mean_static_permittivity": 36.8, "mean_polar_phonon_meV": 59, "mean_phonon_meV": 31, "rms_displacement_along_one_axis_pm": {"O": {"0 K": 6.7, "300 K": 11.1}, "Zr": {"0 K": 3.2, "300 K": 6.1}, "Ba": {"0 K": 3.8, "300 K": 8.8}}, "volume_change_in_a_learned_potential_percent": {"0 K": 0.52, "300 K": 1.25}, "axes_change_at_300_K_in_a_learned_potential_percent": {"a": 0.31, "c": 0.62}}, "ground_state": {"method": "r²SCAN", "program": "our DFT code", "energy_above_hull_meV_per_atom": 0, "band_gap_eV": 3.61, "magnetic_order": "none"}, "notes_on_the_results": {"notes": ["A second learned potential, PET-MAD, gives its own expansion, likewise of a structure that it relaxed, which moves the gap by −4 meV at 0 K and −8 meV at 300 K, with a slope of −0.019 meV/K.", "Halving that mesh moves the shifts at 0 and 300 K by 27 and 14 meV, and the slope by 0.08 meV/K.", "The valence edge's shift was taken 0.08 Å⁻¹ from it, at the nearest point that the sums' meshes hold, which makes it less sure.", "In VASP's runs for the vibrations, the gap between the wave vectors of the ground state's edges is 3.60 eV before any shift."]}, "run_times": {"this_property": ["Our DFT code, r²SCAN single point, 8 runs (7 atoms): from 7 s (72 k-points) to 12 s (400 k-points) on 4 vCPUs (AMD EPYC), summing to 81 s.", "Our DFT code, r²SCAN DFPT permittivity and Born charges with their ground state (7 atoms, 72 k-points, further k-points of its own for the field's response): 15 s on 4 vCPUs (Intel Xeon 6975P-C).", "The learned potential PET-OMAD, relaxation, and quasi-harmonic phonons in supercells (7-atom unit cell): 77 s on 4 vCPUs (AMD EPYC).", "Our DFT code, r²SCAN single point with band energies, 11 runs (7 atoms, 72 k-points): from 6 s (bands at 1 k-point) to 11 s (bands at 41 k-points) on 4 vCPUs (AMD EPYC), summing to 89 s.", "The learned potential PET-MAD, relaxation, and quasi-harmonic phonons in supercells (7-atom unit cell): 2.2 min on 4 vCPUs (AMD EPYC)."]}}